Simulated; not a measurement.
{"formula": "CaGeO3", "space_group": "Pnma", "property": "relaxed structure and ground state", "method": {"name": "MS2", "program": "VASP 6.6.1", "in_general": "The crystal is relaxed with density functional theory in VASP, a plane-wave PAW code, using MS2, a meta-GGA functional, with spin. DFT starts from a learned potential's guess (PET-MAD or PET-OMat) where that lies near the starting structure, and from the starting structure too where the guess goes far. A few collinear magnetic orders are tried wherever a moment survives, and the relaxation keeps the starting symmetry unless such an order lowers it. All this is at 0 K, for perfectly ordered crystals, without zero-point energy, spin–orbit coupling, a Hubbard U or long-range dispersion forces. VASP gives the energies, forces and stresses, and our own optimiser moves the atoms and the cell, with the stress corrected for the finite cutoff. In our tests, runs on one structure settled in states up to 0.17 eV per atom apart, and volumes were up to 8% too small."}, "structure": {"cell": {"a": 5.278, "b": 7.44, "c": 5.258}, "sites": [["Ca", "4c", 0.0351, 0.25, 0.4931], ["Ge", "4a", 0, 0, 0], ["O", "4c", 0.4882, 0.25, 0.5676], ["O", "8d", 0.2147, 0.5351, 0.7137]], "relaxed_in": "MS2", "starting_structure": "a calculated one from the Materials Project", "before_relaxation": {"space_group": "Pnma", "cell": {"a": 5.374, "b": 7.553, "c": 5.332}, "sites": [["Ca", "4c", 0.0399, 0.25, 0.4917], ["Ge", "4a", 0, 0, 0], ["O", "4c", 0.484, 0.25, 0.5737], ["O", "8d", 0.2121, 0.5384, 0.7104]]}}, "values": {"volume_Å3_per_atom": 10.32, "density_g_per_cm3": 5.17, "formation_energy_eV_per_atom": -2.356, "band_gap_eV": 2.58, "least_direct_gap_eV": 2.66, "magnetic_order": "none"}, "notes_on_the_results": {"notes": ["Relaxed CaGeO₃: space group Pnma, 20 atoms in the primitive cell, 10.32 Å³ per atom, 5.17 g/cm³", "Neighbours: Ca has 10 O (8 at 2.32 to 2.60 and 2 at 2.91 to 2.96 Å) [2 more O at 3.12 Å]. Ge has 6 O (2 at 1.89 and 4 at 1.90 Å) [GeO₆ octahedron]. O1 has 2 Ge at 1.89 Å (158° apart) and 4 Ca (2 at 2.32 to 2.42 and 2 at 2.91 to 2.96 Å). O2 has 2 Ge at 1.90 Å (157° apart) and 3 Ca (1 at 2.34, 1 at 2.54 and 1 at 2.60 Å). The shortest Ca–Ge distance is 3.08 Å, Ca–Ca 3.67 Å and Ge–Ge 3.72 Å.", "Formation energy: −2.356 eV per atom, from fcc Ca (space group Fm-3m), Ge (space group Fd-3m) and O₂ molecules.", "Magnetism: no moments survive from a start with parallel spins.", "Band gap (MS2): 2.58 eV, indirect, from the zone-boundary point k = (0.5, 0, 0.5) to Γ. The least direct gap is 2.66 eV, at Γ. Here k is in the reciprocal axes of the conventional cell."]}, "run_times": {"this_calculation": ["VASP, MS2 single point (20 atoms, 24 k-points, spin-polarised, light settings): 10 min on 4 vCPUs (AMD EPYC).", "VASP, MS2 single point (20 atoms, 96 k-points): 3.2 min on 16 vCPUs (AMD EPYC).", "The learned potential PET-OMat, finite-difference Hessian to precondition DFT's relaxation (20 atoms): 8 s on 4 vCPUs (Intel Xeon).", "VASP, MS2 relaxation (20 atoms, 24 k-points, 3 steps): 6.2 min on 16 vCPUs (AMD EPYC).", "VASP, MS2 single point with band energies (20 atoms, 54 k-points, bands at 96 k-points): 8.9 min on 16 vCPUs (AMD EPYC).", "Together these used 5.5 vCPU-hours."]}}